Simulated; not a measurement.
{"series": "Rh(EtCp)* (EtCp is ethylcyclopentadienyl, C7H9), on the clean faces of conductors", "what_changes": "the face", "about": "These values are gathered from the members' own records, and the series may have further members that aren't given here. A pair of members is compared in the methods that have both. The methods disagree on it if two put it in opposite orders, each by more than any stated margin, and it's otherwise too close to tell if one is within that margin. Signs are counted likewise. A percentage is null where the mean size is within the margin. Agreement between methods doesn't show that they're right.", "quantities": [{"quantity": "the energy of Rh(solid) + 7 CH4(g) → Rh(EtCp)* + 9.5 H2(g), in eV", "methods_and_checks": ["Plane-wave PAW DFT. rev-vdW-DF2 made the structures and vibrations, from starts that learned potentials proposed, and r²SCAN+rVV10, optB88-vdW and RPBE are single points on those structures. optB88-vdW is close kin to rev-vdW-DF2, so their agreement shows little, and RPBE has no dispersion, so it binds large fragments too weakly. A star marks what is adsorbed. Each fragment is alone in its cell on a clean face, where a film that grows is crowded and rough. Energies are electronic, with no zero-point energy unless they say so. Against 9 binding energies of H, O and small molecules on Ru, Rh and Ir, derived from measurements, the mean absolute error was 0.33 eV (29% of the mean size) in rev-vdW-DF2, 0.49 (43%) in r²SCAN+rVV10, 0.33 (29%) in optB88-vdW and 0.29 (25%) in RPBE. In rev-vdW-DF2, all of them were too strong. RPBE's error is mostly that of NH₃ and two alkanes, which it binds too weakly or not at all. In rev-vdW-DF2, 7 differences between them of over 0.2 eV (0.61 on average) were 25% off, and 100% had the right sign. So rev-vdW-DF2 missed our pass mark (0.2 eV and 25%, with differences under 50% off and 85% right in sign). Trends between faces are barely tested. No measured case had a halogen, a precursor or a large ligand, or was on Mo or a compound. In all 26 whole reactions that were checked against tabulated enthalpies (of metal halides, carbonyls and RuO₄), all four methods put the way from the gaseous precursor to the film too far uphill, by a mean 1.6 to 1.9 eV a molecule (47% to 57% of the mean size). Their spread doesn't show this error, and how it's shared among the steps is unknown."], "members": [{"member": "Rh(100)", "rev-vdW-DF2": 5.3, "r²SCAN+rVV10": 5.9, "optB88-vdW": 5.24, "RPBE": 7.19}, {"member": "Rh(111)", "rev-vdW-DF2": 5.96, "r²SCAN+rVV10": 6.61, "optB88-vdW": 5.88, "RPBE": 7.77}, {"member": "Rh(211)", "note": "It has a ring that lies on the slab, and holds its Rh by only one carbon, so it's well on the way to splitting.", "rev-vdW-DF2": 4.69, "r²SCAN+rVV10": 5.22, "optB88-vdW": 4.71, "RPBE": 7.07}], "agreement": {"margin": 0.05, "all methods but RPBE": {"on_each_member's_sign": {"agree": 3, "disagree": 0}, "on_each_pair's_order": {"agree": 3, "disagree": 0}}, "all methods": {"on_each_member's_sign": {"agree": 3, "disagree": 0}, "on_each_pair's_order": {"agree": 3, "disagree": 0}}, "r²SCAN+rVV10 against rev-vdW-DF2": {"on_each_member's_sign": {"agree": 3, "disagree": 0}, "on_each_pair's_order": {"agree": 3, "disagree": 0}, "mean_difference": 0.593, "mean_absolute_difference_as_percent_of_the_mean_size": 11.2, "mean_absolute_difference_in_changes_between_members_as_percent_of_their_mean_size": 9.4}, "optB88-vdW against rev-vdW-DF2": {"on_each_member's_sign": {"agree": 3, "disagree": 0}, "on_each_pair's_order": {"agree": 3, "disagree": 0}, "mean_difference": -0.04, "mean_absolute_difference_as_percent_of_the_mean_size": 1.0, "mean_absolute_difference_in_changes_between_members_as_percent_of_their_mean_size": 7.9}, "RPBE against rev-vdW-DF2": {"on_each_member's_sign": {"agree": 3, "disagree": 0}, "on_each_pair's_order": {"agree": 3, "disagree": 0}, "mean_difference": 2.03, "mean_absolute_difference_as_percent_of_the_mean_size": 38.1, "mean_absolute_difference_in_changes_between_members_as_percent_of_their_mean_size": 44.9}}}]}